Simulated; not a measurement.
{"formula": "Mg2Rh3Ge", "space_group": "Cmmm", "property": "optical response and colour of a metal", "method": {"name": "r²SCAN", "program": "dft", "known_error": "In our tests on 21 metals, its reflectance near 633 nm missed the measured one by 4 percentage points in the median, but by 19 to 28 in copper, TiN and AuAl₂, and in an earlier test by 38 in VN."}, "notes": ["The spectrum is that of independent particles, without local fields or spin–orbit coupling. The free electrons' damping isn't calculated, but taken as 0.1 eV. The transitions between bands are smeared by 0.1 eV, and their lifetimes, which would smooth peaks and dips, are left out.", "A reflectance is a flat surface's at normal incidence, and the colour is that of its mirror reflection in daylight. They and ε are means over polarisations. The film is free-standing and has that mean ε, and the sunlight is AM1.5G. The sphere is far smaller than the wavelength, and a value for a range is a mean over photon energy.", "The lowest plasmon is taken as the first energy at which ε₁ rises through zero with an ε₂ under 2, or under 5 if that zero is sharp. The strongest peak of energy loss can lie far higher. Over 8 eV ε₁ often grazes zero, so the plasmon can be many eV wide, and another zero could have counted. Its energy hasn't been tested against measurement."], "values": {"unscreened_plasma_energy_of_free_electrons_eV": 4.47, "least_unscreened_plasma_energy_over_polarisations_eV": 4.04, "polarisation_of_plasmon_and_onset": "along a", "lowest_plasmon_eV": 18.52, "interband_onset_eV": null, "reflectance_percent": {"450 nm": 50, "550 nm": 52, "633 nm": 53, "650 nm": 54}, "permittivity_at_633_nm": {"ε1": -0.67, "ε2": 18}, "interband_ε2": {"0.5 eV": 28, "0.75 eV": 28, "1 eV": 27, "1.25 eV": 25, "1.5 eV": 24, "2 eV": 18, "3 eV": 11, "5 eV": 6.8}, "plasmonic_quality_−ε1/ε2_at_633_nm": 0.04, "colour_CIELAB": {"L*": 77, "a*": 0, "b*": 2, "C*": 2}, "sunlight_absorbed_by_an_opaque_piece_percent": 44, "daylight_through_a_10_nm_film_percent": 26, "width_of_hyperbolic_range_eV": 0.0, "absorption_of_a_small_sphere_in_water_um2_per_um3": {"400 to 700 nm": 18, "700 to 1350 nm": 5.8}, "mean_interband_ε2_from_800_to_2500_nm": 26}, "structure": {"cell": {"a": 4.303, "b": 12.934, "c": 6.134}, "sites": [["Mg", "2a", 0, 0, 0], ["Mg", "2d", 0, 0, 0.5], ["Mg", "4i", 0, 0.3332, 0], ["Rh", "4l", 0, 0.5, 0.2583], ["Rh", "8n", 0, 0.1725, 0.2689], ["Ge", "4j", 0, 0.342, 0.5]], "relaxed_in": "r²SCAN", "starting_structure": "a calculated one from the Alexandria database"}, "ground_state": {"method": "r²SCAN", "program": "dft", "energy_above_hull_meV_per_atom": 8, "magnetic_order": "none"}, "notes_on_the_results": {"notes": ["The free electrons' plasma energy is 4.47 eV (4.9 along a, 4.0 along b and 4.4 along c). The plasmon is given for light polarised along a, where the crystal conducts best. That polarisation's ε₁ first rises through zero at 1.08 eV, but with an ε₂ of 25 that is too damped to count as a plasmon. The lowest zero that is sharp, or has little loss, is the plasmon at 18.52 eV.", "Up to 8 eV, the mean ε₂ of the transitions between bands has a local peak of 7.8 at 5.5 eV. For light polarised along a, the ε₂ of the transitions between bands is already over 1 at 0.3 eV, the lowest energy that is looked at, so no onset is given. A clear window, in which it stays under 1 just above the plasmon, is looked for only where the plasmon lies under 5 eV.", "Between 0.5 and 5 eV, a small sphere of it in water absorbs with its most prominent peak at 4.20 eV, where its cross-section for each volume is 56 μm² per μm³ and ε is −0.60 + 6.2i for the polarisation that absorbs most. The sphere's plasmon needs ε₁ near −3.5 and a small ε₂.", "From 5.66 eV to 7.06 eV, ε₁ is negative for one polarisation and positive for another, and that is the widest of several such stretches. But to count as hyperbolic it has to be larger in size than ε₂ in both, and no such range is 0.05 eV wide. Within that stretch it comes nearest at 6.41 eV, where ε is 0.49 + 5.8i along a, 0.42 + 6.3i along b and −0.50 + 6.0i along c.", "The remaining notes are on the crystal's structure and ground state.", "The crystal lies 8 meV per atom above another structure of this formula, one from OQMD in space group P-3m1."]}, "run_times": {"this_property": ["r²SCAN single point with independent-particle optics (12 atoms, 360 k-points, 180-point k-mesh for the optics, 169 bands, k·p interpolation between the k-points): 1.8 min on 4 vCPUs (AMD EPYC)."]}}